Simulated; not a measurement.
{"formula": "MgHfF6", "space_group": "R-3", "property": "Seebeck coefficient against doping and temperature", "of": {"carriers": "holes"}, "method": {"name": "Boltzmann equation at a constant relaxation time, on HSE06's bands with spin–orbit coupling, as our own script fitted them to its levels and r²SCAN's", "program": "The DFT code and BoltzTraP2 26.3.1", "known_error": "In our only tests with gaps over 1 eV in r²SCAN, on three oxides and TiCoSb, whose gaps reach 2.2 eV, it fell short of all 14 measured coefficients, typically by a third."}, "notes": ["BoltzTraP2 interpolated the bands from 158 k-points that symmetry leaves distinct, and misses further points near the edges by about 1 meV.", "Each mass is that of one parabolic band with as many holes and the same conductivity or Seebeck coefficient.", "The values without an axis are for grains of all orientations side by side.", "While one sign of carrier conducts, the coefficient depends on how the relaxation time changes with energy, and not on its length. The second set of values has scattering in proportion to the density of states, which in doped crystals missed measurements by more, nearly always falling short, and sometimes had the wrong sign.", "Doping only moves the Fermi level in the static crystal's bands, which is crude at 10²¹ per cm³. Phonon drag and polarons are left out, and whether the crystal can be so doped or so heated isn't calculated.", "The remaining notes are on the crystal's structure and ground state.", "The gap of a halide in r²SCAN is typically 25 to 35% too narrow, by our tests."], "caution": "Some of these results are doubtful; see the notes after them.", "structure": {"cell": {"a": 5.497, "c": 13.787}, "sites": [["Mg", "3a", 0, 0, 0], ["Hf", "3b", 0, 0, 0.5], ["F", "18f", 0.0021, 0.4387, 0.7496]], "relaxed_in": "r²SCAN", "starting_structure": "a guess, made by putting other elements into another crystal's structure, and relaxing or resizing it with learned potentials"}, "values": {"net_doping_per_cm3": [1e+18, 1e+19, 1e+20, 1e+21], "seebeck_coefficient_microvolt_per_K": {"300 K": [838, 640, 442, 246], "600 K": [888, 690, 491, 292], "900 K": [918, 720, 521, 323]}, "seebeck_coefficient_with_scattering_by_density_of_states_microvolt_per_K": {"300 K": [773, 576, 381, 209], "600 K": [862, 664, 466, 269], "900 K": [896, 698, 500, 302]}, "seebeck_coefficient_by_axis_microvolt_per_K": {"a": {"300 K": [843, 645, 447, 250], "600 K": [889, 691, 493, 293], "900 K": [918, 720, 522, 323]}, "c": {"300 K": [829, 631, 433, 239], "600 K": [885, 687, 488, 290], "900 K": [917, 719, 521, 322]}}, "conductivity_over_relaxation_time_1e18_per_ohm_m_s": {"300 K": [0.0049, 0.049, 0.49, 4.9], "600 K": [0.0045, 0.045, 0.45, 4.4], "900 K": [0.0038, 0.038, 0.38, 3.8]}, "conductivity_over_relaxation_time_by_axis_1e18_per_ohm_m_s": {"a": {"300 K": [0.0047, 0.047, 0.47, 4.8], "600 K": [0.0044, 0.044, 0.44, 4.4], "900 K": [0.0038, 0.038, 0.38, 3.8]}, "c": {"300 K": [0.0052, 0.052, 0.52, 5.1], "600 K": [0.0046, 0.046, 0.46, 4.5], "900 K": [0.0039, 0.039, 0.39, 3.8]}}, "fermi_level_below_the_valence_band_top_eV": {"300 K": [-0.18, -0.12, -0.06, 0.01], "600 K": [-0.41, -0.3, -0.18, -0.05], "900 K": [-0.67, -0.49, -0.31, -0.13]}, "conductivity_mass_in_electron_masses": {"300 K": [5.8, 5.8, 5.8, 5.8], "600 K": [6.3, 6.3, 6.3, 6.4], "900 K": [7.3, 7.3, 7.3, 7.4]}, "seebeck_mass_in_electron_masses": {"300 K": [14, 14, 14, 14], "600 K": [11, 11, 11, 10], "900 K": [8.9, 8.9, 8.9, 8.8]}, "highest_power_factor_over_relaxation_time_1e10_W_per_m_K2_s": {"300 K": 30, "600 K": 38, "900 K": 39}, "doping_at_that_power_factor_per_cm3": {"300 K": 1e+21, "600 K": 1e+21, "900 K": 1e+21}, "seebeck_coefficient_at_that_power_factor_microvolt_per_K": {"300 K": 246, "600 K": 292, "900 K": 323}, "gap_of_these_bands_eV": 9.92}, "ground_state": {"method": "r²SCAN", "program": "dft", "energy_above_hull_meV_per_atom": 0, "magnetic_order": "none"}, "notes_on_the_results": {"notes": ["The holes are so heavy that they may hop rather than move in bands, which the calculation assumes.", "The bands are r²SCAN's, corrected by a fit to HSE06's own levels at 78 k-points. Near the edges the fit misses a point that is left out of it by about 18 meV, on average.", "The bands have a gap of 9.92 eV, against a gap of 8.47 eV in r²SCAN with spin–orbit coupling.", "Within 0.3 eV of their top, the valence bands have maxima at Γ (one valley), at Γ (one valley, 0.02 eV lower) and at Γ (one valley, 0.13 eV lower). Near the conduction band's bottom the fit misses one of HSE06's own levels by 42 meV.", "The highest power factor is sought among the dopings of 10¹⁷ to 10²¹ per cm³ that give the coefficient the carriers' own sign, and leave the Fermi level within 0.5 eV of the gap. At 300, 600 and 900 K it is still rising at one of those limits."]}, "run_times": {"this_property": ["r²SCAN+SOC single point with band energies, 3 runs (8 atoms, 98 k-points): from 8 s (bands at 76 k-points) to 9 s (bands at 56 k-points) on 16 vCPUs (AMD EPYC), summing to 26 s.", "r²SCAN+SOC single point with band energies, 3 runs (8 atoms, 98 k-points): from 16 s (bands at 3 k-points) to 19 s (bands at 10 k-points) on 4 vCPUs (Intel Xeon), summing to 52 s.", "Gaussian-process model of a hybrid's correction to the bands, 5 runs: 1 to 3 s each on 4 vCPUs, summing to 9 s.", "HSE06+SOC single point with band energies, 4 runs (8 atoms, 50 k-points, light settings): from 40 s (bands at 16 k-points) to 57 s (bands at 20 k-points) on 16 vCPUs (AMD EPYC), summing to 3.1 min.", "BoltzTraP2, band interpolation and Boltzmann transport (8 atoms, 13 bands, 158 irreducible k-points): 11 s on 4 vCPUs (Intel Xeon).", "BoltzTraP2, band interpolation and search for valleys (8 atoms, 13 bands, 158 irreducible k-points): 3 s on 4 vCPUs (Intel Xeon).", "Together these used 61 vCPU-minutes."]}}